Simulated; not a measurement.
{"formula": "NbMn3", "space_group": "R-3m", "property": "plasma frequency and Fermi velocity", "method": {"name": "r²SCAN", "program": "The DFT code and BoltzTraP2 26.3.1", "known_error": "In our tests on 28 metals, its plasma frequencies missed the measured ones by 13% in the median and were mostly too high, most of all in the magnets Fe and FeSn, at 1.7 and 2.6 times the measured."}, "notes": ["BoltzTraP2 interpolated the bands from 1334 irreducible k-points. The sums over the Fermi surface are at 300 K, without spin–orbit coupling, averaged over magnetic domains. The plasma frequency is Drude's, unscreened. All electrons are taken to have one mean free path λ, which isn't calculated. Correlations that make electrons heavier are left out.", "These are the figures of the magnetic order that is given, and can change much with that order.", "The remaining notes are on the crystal's structure and ground state.", "r²SCAN can give a metal moments that are too large, or that the real one lacks, and can choose the wrong order.", "r²SCAN's large moments on Mn made several metals' volumes over 5% too large in our tests."], "caution": "The crystal's structure or ground state is in some doubt; see the notes after the results.", "values": {"plasma_frequency_eV": 1.22, "rms_fermi_velocity_1e5_m_per_s": 1.09, "resistivity_times_mean_free_path_1e-16_ohm_m2": 39.4, "lowest_plasma_frequency_eV": 1.11, "highest_plasma_frequency_eV": 1.27, "resistivity_times_mean_free_path_along_best_axis_1e-16_ohm_m2": 37.5, "resistivity_times_mean_free_path_along_worst_axis_1e-16_ohm_m2": 43.7}, "structure": {"cell": {"a": 5.001, "c": 24.087}, "sites": [["Nb", "3a", 0, 0, 0], ["Nb", "6c", 0, 0, 0.1409], ["Mn", "3b", 0, 0, 0.5], ["Mn", "6c", 0, 0, 0.3366], ["Mn", "18h", 0.1617, 0.8383, 0.2479]], "relaxed_in": "r²SCAN", "starting_structure": "a calculated one from the Alexandria database"}, "ground_state": {"method": "r²SCAN", "program": "dft", "energy_above_hull_meV_per_atom": 122, "magnetic_order": "antiferromagnetic"}, "notes_on_the_results": {"notes": ["The plasma frequency is 1.27 eV in the ab plane and 1.11 along c, with a root mean square of 1.22. On their own k-mesh, these sums have 0.70 states per eV and atom at the Fermi level.", "The resistivity times λ is 37.5 × 10⁻¹⁶ Ω m² in the ab plane and 43.7 along c, with a harmonic mean of 39.4.", "The remaining notes are on the crystal's structure and ground state.", "Another structure of this formula, one built by analogy with a form of NbNi₃, in space group Pmmn, lies 21 meV per atom below the crystal.", "In its magnetic order, a distortion strains the crystal by up to 1.5% and shifts atoms by up to 0.09 Å, which is averaged out in the structure that is given."]}, "run_times": {"this_property": ["r²SCAN single point with band energies, 15 runs (24 atoms, 270 k-points, spin-polarised): from 65 s (bands at 64 k-points) to 5.4 min (bands at 267 k-points) on 16 vCPUs, summing to 39 min.", "BoltzTraP2, band interpolation and Boltzmann transport, 4 runs (24 atoms, 28 bands): from 5 s (64 irreducible k-points) to 13 s (1,334 irreducible k-points) on 4 vCPUs (Intel Xeon), summing to 30 s.", "Together these used 11 vCPU-hours."]}}